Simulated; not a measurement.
{"material": "amorphous Al₈₅Si₁₀Ta₅ oxide", "family": "amorphous high-κ oxides", "design": {"base": "Al", "second": "Ta", "second_percent": 5, "third": "Si", "third_percent": 10, "fourth": null, "fourth_percent": 0, "nitrogen": 0}, "nominal_atomic_percent": {"Al": 32.69, "O": 61.54, "Si": 3.85, "Ta": 1.92}, "method": "One cell of this glass, which learned potentials quenched from the melt and DFT then relaxed. One cell's values scatter about the glass's. Springs kept the hot anions from pairing. So fast a quench leaves more disorder than a real glass has, and the composition may really crystallise or unmix. VASP then calculated the cells in r²SCAN+rVV10 at one k-point, without spin. A cell counts as relaxed if no force is over 0.15 eV/Å. A learned potential proposes how the ions follow a strain or a field, and directions in which it slides are pinned. That can leave one cell's modulus a fifth too high. The moduli are Voigt's averages, an upper bound. Neighbours are counted within 1.32 times the cation's usual distance to its three nearest anions, and their means are over the cations. The mean bond length averages each kind of bond's median. The formation energy is from the elements' crystals and molecules, whose runs had their own cutoff and k-meshes, with no correction. The electrons' responses are plain r²SCAN's. The spectrum is of independent electrons on a finer mesh, with the empty bands raised by HSE06's shift. Tauc's line is fitted where α is 30,000 to 200,000 per cm, and no gap is given where it ends well below the cells' lowest transitions. The index is at 633 nm, from ε∞ in a finite field, with that spectrum's dispersion.", "check_against_measurements": {"summary": "Against measurements on dense films and bulk glasses of oxides and oxynitrides, this method's mean error, and its root-mean-square error in a change, were: density 1% low and 5% (45 cases); Young's modulus 18% low and 21% (29 cases); index 1% high and 3% (34 cases); dielectric constant κ 3% low and 37% (76 cases); Tauc gap 13% low and 23% (31 cases, and 1 with no value). Over amorphous materials of all sorts, they were 1% high and 2% for 50 bond lengths, and 1% high and 13% for 53 coordination numbers. No formation energy or thermal conductivity was compared.", "properties": {"density": {"bar": "met", "least_change_taken_as_resolved": "12%"}, "Young's modulus": {"bar": "missed, with an error in a change of 21% (23% among films), against a bar of 11% and 64% for predicting no change", "least_change_taken_as_resolved": "26%"}, "refractive index": {"bar": "missed, with an error in a change of 4.1% among films, against a bar of 3.5% and 19% for predicting no change", "least_change_taken_as_resolved": "7%"}, "dielectric constant κ": {"bar": "missed, with an error in a change of 37% (45% among films), against a bar of 15% and 90% for predicting no change", "least_change_taken_as_resolved": "57%"}, "Tauc gap": {"bar": "missed, with an error in a change of 23%, against a bar of 9% and 39% for predicting no change", "least_change_taken_as_resolved": "26%"}, "mean bond length": {"bar": "missed, with an error in a change of 2.7% among films, against a bar of 2% and 22% for predicting no change", "least_change_taken_as_resolved": "4%"}, "mean coordination number": {"bar": "missed, with an error in a change of 13% (15% among films), against a bar of 10% and 69% for predicting no change", "least_change_taken_as_resolved": "17%"}}}, "atoms_in_the_cell": {"Al": 32, "O": 61, "Si": 4, "Ta": 2}, "density_g_per_cm3": 3.381, "youngs_modulus_gpa": 121.196, "mean_coordination": 4.579, "mean_bond_length_angstrom": 1.812, "formation_energy_ev_per_atom": -3.141, "static_dielectric_constant": 8.343, "refractive_index": 1.674, "tauc_gap_ev": 4.811, "bulk_modulus_gpa": 86.338, "shear_modulus_gpa": 47.864, "electronic_dielectric_constant": 2.754, "hse06_gap_between_levels_at_gamma_ev": 4.957, "failures": [], "structure_from_the_learned_potential": {"cubic_cell_side_angstrom": 10.467, "positions_angstrom": {"Al": [[9.113, 5.492, 5.469], [5.811, 7.205, 9.331], [5.745, 2.672, 7.514], [10.338, 1.413, 1.598], [6.62, 4.386, 1.297], [4.739, 7.011, 1.835], [1.565, 8.387, 4.247], [5.236, 2.425, 3.068], [3.609, 3.504, 5.104], [8.037, 1.76, 6.692], [7.964, 10.216, 0.27], [3.553, 4.659, 2.297], [0.94, 8.002, 7.083], [7.69, 6.49, 3.315], [9.678, 1.17, 4.625], [1.578, 7.235, 1.365], [6.409, 8.46, 6.424], [1.975, 5.674, 5.569], [9.006, 8.684, 5.184], [0.81, 3.409, 3.649], [7.398, 4.6, 8.46], [5.203, 0.821, 5.626], [3.886, 9.236, 0.277], [2.772, 2.023, 1.125], [3.609, 9.577, 7.267], [8.281, 3.491, 3.719], [8.284, 8.52, 8.521], [3.241, 1.349, 9.003], [2.85, 7.564, 8.83], [5.76, 2.14, 10.401], [10.311, 5.742, 8.085], [9.71, 9.122, 2.423]], "O": [[0.938, 1.685, 4.588], [5.081, 5.233, 1.474], [8.84, 7.042, 4.587], [1.6, 1.012, 2.182], [8.326, 8.603, 6.767], [0.868, 8.387, 2.571], [3.953, 9.072, 8.923], [4.51, 4.009, 3.674], [2.688, 8.136, 6.993], [3.562, 5.062, 6.306], [0.116, 6.426, 0.767], [9.434, 10.008, 3.95], [6.864, 3.102, 2.579], [8.748, 10.316, 8.916], [7.149, 6.004, 9.639], [9.694, 2.259, 2.98], [9.489, 0.732, 6.532], [5.673, 0.819, 3.881], [4.694, 2.511, 6.055], [4.361, 9.096, 2.161], [0.35, 1.569, 8.539], [4.779, 2.225, 8.925], [5.126, 7.795, 0.317], [9.597, 10.372, 1.153], [9.898, 4.345, 4.225], [1.322, 6.763, 8.42], [4.551, 2.44, 1.378], [3.002, 6.343, 2.011], [8.664, 5.221, 7.251], [2.455, 8.08, 0.107], [5.787, 4.545, 7.566], [3.011, 0.714, 7.432], [6.584, 0.685, 10.433], [8.285, 2.239, 5.019], [0.24, 4.229, 8.846], [8.714, 7.713, 2.153], [7.982, 8.471, 10.359], [6.09, 7.338, 2.99], [2.427, 9.897, 4.301], [1.967, 4.079, 4.808], [2.219, 2.612, 9.899], [5.647, 6.858, 6.224], [7.925, 5.488, 1.703], [6.474, 1.05, 6.8], [4.341, 6.442, 8.52], [7.566, 2.907, 7.893], [7.575, 4.998, 4.387], [3.324, 0.507, 0.136], [2.118, 3.54, 2.161], [7.039, 9.011, 4.759], [6.501, 8.364, 8.248], [0.326, 8.556, 5.514], [0.366, 5.974, 6.313], [2.345, 6.905, 4.484], [4.92, 9.6, 6.091], [10.271, 2.597, 0.396], [9.346, 7.066, 8.952], [7.266, 9.877, 2.028], [6.745, 3.59, 10.232], [0.505, 9.413, 8.03], [3.421, 1.85, 3.972]], "Si": [[10.077, 0.239, 8.029], [0.599, 2.848, 9.508], [2.145, 0.887, 3.804], [4.827, 5.783, 7.055]], "Ta": [[8.778, 6.776, 0.414], [6.01, 9.405, 3.171]]}}, "structure_relaxed_by_dft": {"cubic_cell_side_angstrom": 10.436, "positions_angstrom": {"Al": [[9.073, 5.479, 5.456], [5.802, 7.178, 9.312], [5.732, 2.666, 7.492], [10.297, 1.415, 1.595], [6.594, 4.373, 1.299], [4.716, 7.015, 1.836], [1.569, 8.359, 4.226], [5.209, 2.424, 3.074], [3.595, 3.509, 5.095], [8.0, 1.718, 6.677], [7.925, 10.187, 0.276], [3.535, 4.665, 2.288], [0.929, 7.95, 7.047], [7.666, 6.467, 3.314], [9.644, 1.167, 4.612], [1.571, 7.222, 1.353], [6.407, 8.428, 6.399], [1.969, 5.658, 5.559], [8.982, 8.666, 5.165], [0.805, 3.404, 3.636], [7.39, 4.567, 8.443], [5.15, 0.821, 5.623], [3.874, 9.217, 0.268], [2.764, 2.022, 1.116], [3.598, 9.528, 7.214], [8.25, 3.479, 3.717], [8.26, 8.495, 8.502], [3.236, 1.33, 8.955], [2.841, 7.541, 8.8], [5.73, 2.134, 10.371], [10.277, 5.727, 8.066], [9.677, 9.1, 2.411]], "O": [[0.933, 1.676, 4.584], [5.065, 5.231, 1.464], [8.825, 7.024, 4.567], [1.588, 1.015, 2.177], [8.313, 8.572, 6.754], [0.865, 8.373, 2.556], [3.931, 9.06, 8.877], [4.484, 4.015, 3.661], [2.68, 8.085, 6.952], [3.551, 5.054, 6.292], [0.12, 6.396, 0.768], [9.404, 9.983, 3.926], [6.839, 3.093, 2.582], [8.728, 10.286, 8.896], [7.133, 5.977, 9.618], [9.659, 2.261, 2.977], [9.464, 0.709, 6.507], [5.652, 0.829, 3.886], [4.7, 2.53, 6.027], [4.333, 9.057, 2.164], [0.379, 1.55, 8.501], [4.758, 2.231, 8.898], [5.113, 7.786, 0.315], [9.559, 10.343, 1.143], [9.866, 4.344, 4.22], [1.323, 6.727, 8.41], [4.539, 2.427, 1.378], [2.988, 6.338, 1.994], [8.639, 5.207, 7.232], [2.443, 8.069, 0.098], [5.779, 4.529, 7.556], [3.051, 0.722, 7.355], [6.54, 0.671, 10.39], [8.25, 2.226, 5.015], [0.225, 4.205, 8.8], [8.681, 7.696, 2.145], [7.941, 8.444, 10.333], [6.072, 7.319, 2.989], [2.439, 9.864, 4.292], [1.946, 4.056, 4.82], [2.219, 2.607, 9.861], [5.65, 6.828, 6.191], [7.905, 5.463, 1.713], [6.43, 1.023, 6.796], [4.336, 6.427, 8.496], [7.554, 2.879, 7.872], [7.54, 4.983, 4.389], [3.311, 0.509, 0.132], [2.106, 3.535, 2.159], [7.052, 8.984, 4.746], [6.478, 8.334, 8.22], [0.334, 8.544, 5.487], [0.365, 5.999, 6.3], [2.336, 6.869, 4.448], [4.906, 9.541, 6.03], [10.229, 2.59, 0.386], [9.321, 7.053, 8.927], [7.224, 9.857, 2.026], [6.737, 3.57, 10.206], [0.521, 9.363, 8.008], [3.416, 1.851, 3.962]], "Si": [[10.06, 0.223, 8.003], [0.604, 2.835, 9.472], [2.141, 0.887, 3.796], [4.824, 5.765, 7.034]], "Ta": [[8.748, 6.751, 0.417], [5.977, 9.382, 3.185]]}}, "run_times": ["melt and quench on the learned potential PET-MAD-S 1.6 (with VASP's single points, to correct its pressure), 6 runs (99 to 104 atoms): 5,189 to 5,403 s each on 4 vCPUs (AMD EPYC).", "r²SCAN+rVV10 relaxation in VASP, 6 runs (99 to 104 atoms): 254 to 345 s each on 16 vCPUs (AMD EPYC).", "r²SCAN response to a field in VASP, 4 runs (99 to 101 atoms): 646 to 977 s each on 16 vCPUs (AMD EPYC).", "r²SCAN+rVV10 force constants in VASP, 4 runs (99 to 101 atoms): 448 to 662 s each on 16 vCPUs (AMD EPYC, Intel Xeon).", "r²SCAN+rVV10 elastic constants in VASP, 6 runs (99 to 104 atoms): 568 to 913 s each on 16 vCPUs (AMD EPYC, Intel Xeon).", "HSE06 levels in VASP, 4 runs (99 to 101 atoms): 124 to 155 s each on 16 vCPUs (AMD EPYC, Intel Xeon).", "r²SCAN optical spectrum in VASP, 4 runs (99 to 101 atoms): 341 to 500 s each on 16 vCPUs (AMD EPYC)."]}